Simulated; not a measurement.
{"series": "Interstitial Na at the Frank partial of interstitial type in diamond-cubic elements", "what_changes": "the host", "about": "These values are gathered from the members' own records, and the series may have further members that aren't given here. A pair of members is compared in the methods that have both. The methods disagree on it if two put it in opposite orders, each by more than any stated margin, and it's otherwise too close to tell if one is within that margin. Signs are counted likewise. A percentage is null where the mean size is within the margin. Agreement between methods doesn't show that they're right.", "quantities": [{"quantity": "the binding energy at the best place found, with the Fermi level at mid-gap unless a note says otherwise, in eV (positive for attraction)", "methods_and_checks": ["Plane-wave PAW DFT, on periodic arrays of dislocations 1 to 4 nm apart. r²SCAN relaxed the structures, and the other methods are single points. This kind of calculation missed its small check against measurements. In Si, r²SCAN binds neutral O 44% and neutral B 90% more strongly than measured, and neutral Au 53% more weakly, though measurements average over sites. A weaker check of sites, mostly against images of nitride alloys, passed with 9 of 10: in eight cases in GaN, AlN and diamond (four from one experiment) r²SCAN puts the solute on the observed side of the core, as its size alone would, and in GaN it picks the dislocation that gathers more Al, but not the one that gathers more Mg. Binding energies in other hosts, and the charge levels, are unchecked."], "members": [{"member": "diamond", "note": "Its charge is 0 at the core and +1 in the perfect crystal. Its record lists doubts.", "r²SCAN": 13.36, "HSE06": 13.13, "dielectric-dependent r²SCAN hybrid": 13.51}, {"member": "Si", "note": "Its charge is +1 at the core and +1 in the perfect crystal.", "r²SCAN": 1.1, "HSE06": 1.09, "dielectric-dependent r²SCAN hybrid": 1.1}], "agreement": {"margin": 0.03, "all methods": {"on_each_member's_sign": {"agree": 2, "disagree": 0}, "on_each_pair's_order": {"agree": 1, "disagree": 0}}, "HSE06 against r²SCAN": {"on_each_member's_sign": {"agree": 2, "disagree": 0}, "on_each_pair's_order": {"agree": 1, "disagree": 0}, "mean_difference": -0.12, "mean_absolute_difference_as_percent_of_the_mean_size": 1.7, "mean_absolute_difference_in_changes_between_members_as_percent_of_their_mean_size": 1.8}, "dielectric-dependent r²SCAN hybrid against r²SCAN": {"on_each_member's_sign": {"agree": 2, "disagree": 0}, "on_each_pair's_order": {"agree": 1, "disagree": 0}, "mean_difference": 0.075, "mean_absolute_difference_as_percent_of_the_mean_size": 1.0, "mean_absolute_difference_in_changes_between_members_as_percent_of_their_mean_size": 1.2}}}]}